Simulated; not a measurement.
{"formula": "Cu2BeSnSe4", "space_group": "I-4", "property": "point defect", "of": {"defect": "Al on Sn's site"}, "method": {"name": "HSE06 supercell at one k-point, with the atoms held where r²SCAN left them after a search in PBEsol, and corrected for its size", "program": "VASP 6.6.1, with our DFT code for the band gap and the permittivities, and pydefect 0.10.1 for the correction"}, "notes": ["Charges from +1 to −1 were calculated, in a supercell of 48 atoms whose images lie 10.4 Å apart. There, at one mean-value k-point, away from Γ, VASP relaxed eight defect structures with PBEsol, and then, with r²SCAN, the best at each charge that the defect held. A relaxation stops, often at its first step in the second functional, once it is predicted to gain under 4 meV more in the first or 8 meV in the second, and that gain is counted. One that runs out of steps may have up to 50 meV left. The size correction (after Kumagai and Oba) uses a static permittivity of 11.9 to 12.5 by axis, from our DFT code's perturbation theory with r²SCAN. That functional gives this crystal a direct gap of only 0.48 eV, so the permittivity is a rough one, from a coarse k-mesh that avoids the points of high symmetry.", "Only the nearest neighbours are listed, so longer bonds may be left out.", "A shallow level's depth isn't the hybrid's own, since the model takes its mass and permittivity from the study in r²SCAN.", "The remaining notes are on the crystal's structure and ground state.", "r²SCAN puts Cu's and Ag's filled d levels too high, so such a compound's gap is typically 0.6 to 1.1 eV too narrow, and can close."], "caution": "Some of these results are doubtful; see the notes after them.", "structure": {"cell": {"a": 5.593, "c": 11.016}, "sites": [["Cu", "2a", 0, 0, 0], ["Cu", "2c", 0, 0.5, 0.25], ["Be", "2b", 0, 0, 0.5], ["Sn", "2d", 0, 0.5, 0.75], ["Se", "8g", 0.224, 0.2507, 0.3871]], "relaxed_in": "r²SCAN", "starting_structure": "a calculated one, made by putting other elements into a structure from the Materials Project or the Crystallography Open Database and relaxing it with the learned potential PET-OMat"}, "values": {"host_band_gap_eV": 1.2, "stable_charges": [0, -1], "transition_levels": [{"charges": "0/-1", "above_valence_band_eV": 0.06, "below_conduction_band_eV": 1.14, "kind": "shallow acceptor"}]}, "ground_state": {"method": "r²SCAN", "program": "our DFT code", "energy_above_hull_meV_per_atom": 18, "magnetic_order": "none"}, "notes_on_the_results": {"notes": ["VASP then ran HSE06 on two of the defect's structures and on the perfect cell, with the atoms held. Those are the states that were stable in r²SCAN or might become so, and the hybrid hasn't tested any other charge. The valence-band top is the perfect cell's highest level, moved by r²SCAN's step from its k-point to the true top, and the gap of 1.2 eV is HSE06's by our DFT code. These values leave out spin–orbit coupling, which narrows the ground state's gap by 0.03 eV.", "As the Fermi level rises through the gap, the defect's charge goes from 0 to −1. (0/−1) is shallow: no deeper state of its hole was found, and a hydrogen-like model with a calculated band mass of 0.61 free-electron masses binds it by roughly 0.056 eV. No positive state was found to be stable in the gap.", "Counting from the valence-band top, the study from r²SCAN's energies, in the same gap, has (0/−1) shallow, about 0.056 eV from the valence-band top by a hydrogen-like model.", "At a charge of −1, it has 4 Se at 2.41 Å, where Sn had 4 Se at 2.57 Å.", "In HSE06 some of the charge is in a band at a charge of 0, so that state is left out.", "These further numbers aren't settled. A state at a charge of 0 isn't counted, since some of the charge is in a band. If it is counted, then by HSE06's own states, at 0 and −1, (0/−1) lies 0.14 eV above the valence-band top. The energy of so spread a hole depends on the cell. At its one k-point, the perfect crystal's highest filled level lies 0.14 eV below the valence-band top, and the hole gains up to 0.13 eV by exchange with itself."], "on_the_method": {"known_error": "Only two deep acceptors' levels were checked, which were 0.06 and 0.13 eV deeper than measured."}}, "run_times": {"this_property": ["Our DFT code, r²SCAN single point (8 atoms, 4×4×4 k-mesh): 7 s on 4 vCPUs (AMD EPYC).", "Our DFT code, HSE06 single point with band energies (8 atoms, 5×5×5 k-mesh, bands at 1 k-point): 70 s on 16 vCPUs (AMD EPYC).", "Our DFT code, r²SCAN single point with band energies (8 atoms, 128 k-points, bands at 4 k-points): 10 s on 4 vCPUs (AMD EPYC).", "Our DFT code, r²SCAN DFPT permittivity and Born charges with their ground state (8 atoms, 4×4×4 k-mesh): 12 min on 4 vCPUs (AMD EPYC).", "Our DFT code, r²SCAN DFPT Γ-point phonons with their ground state (8 atoms, 4×4×4 k-mesh): 11 min on 16 vCPUs (AMD EPYC).", "pydefect, finite-size charge corrections, 8 runs: 2 to 3 s each on 4 vCPUs (AMD EPYC), summing to 19 s.", "Its runs, timed or not, include those on the perfect crystal, and the semilocal search for the defect's structures."]}}